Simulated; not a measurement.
{"formula": "Ag6CuCl8", "space_group": "P-1", "property": "magnetic ground state among collinear orders", "method": {"name": "r²SCAN+U+rVV10 (U = 3 eV on Cu)", "program": "dft", "known_error": "It can choose the wrong order, or give one to a crystal that really has none, and on three antiferromagnets of divalent Cu in our tests, r²SCAN with a U made the strongest coupling 1.3 to 1.9 times the measured one. Its competing phases and elements may have used any of our builds. Put on one zero, their energies agreed within 0.13 meV per atom in nine of ten, but about one magnetic run in fifty ended in another state."}, "notes": ["The moments are spins alone, and a site's is that within a sphere whose radius is about 0.4 of its atom's shortest bond.", "A label such as Ag1 counts that element's sites, in the structure's order.", "In our tests on five chlorides and bromides, the gap in r²SCAN with a U was up to 1.5 eV too narrow.", "Where Cu is beyond divalent, the gap and the moments can be false: r²SCAN with a U gave both to LaCuO₃, whose films are paramagnetic metals (Wang et al., arXiv:2504.07369, 2025)."], "caution": "Some of these results are doubtful; see the notes after them.", "values": {"magnetic_order": "antiferromagnetic", "kind_of_order_is_decided_in_this_method": false, "net_moment_μB_per_formula_unit": 0.0, "site_moments_μB": {"Ag1": [0.04, -0.04], "Cu": [0.48, -0.48], "Cl1": [0.08, -0.08], "Cl4": [0.07, -0.07]}, "list_of_orders": [{"order": "the ground state's order (spins opposed in none of the Cu–Cu pairs at 3.78 Å, none at 8.14 Å and all at 11.55 Å)", "energy_meV_per_magnetic_atom": -0.5}, {"order": "spins opposed in all of the Cu–Cu pairs at 3.78 Å, none at 8.14 Å and none at 11.55 Å", "energy_meV_per_magnetic_atom": -0.4}, {"order": "spins opposed in all of the Cu–Cu pairs at 3.78 Å, all at 8.14 Å and all at 11.55 Å", "energy_meV_per_magnetic_atom": -0.3}, {"order": "parallel spins", "energy_meV_per_magnetic_atom": 0}]}, "structure": {"cell": {"a": 3.775, "b": 8.141, "c": 11.547, "alpha": 95.07, "beta": 89.66, "gamma": 102.62}, "sites": [["Ag", "2i", 0.3178, 0.6332, 0.112], ["Ag", "2i", 0.6995, 0.3898, 0.5573], ["Ag", "2i", 0.3545, 0.7409, 0.7508], ["Cu", "1a", 0, 0, 0], ["Cl", "2i", 0.1356, 0.2985, 0.0528], ["Cl", "2i", -0.1143, 0.7523, 0.5821], ["Cl", "2i", 0.2285, 0.4077, 0.7268], ["Cl", "2i", 0.3751, 0.9672, 0.146]], "relaxed_in": "r²SCAN+U+rVV10 (U = 3 eV on Cu)", "starting_structure": "a calculated one from the Alexandria database"}, "ground_state": {"method": "r²SCAN+U+rVV10", "program": "dft", "energy_above_hull_meV_per_atom": 49}, "notes_on_the_results": {"notes": ["By their coarse meshes of k-points, the list's energies can be several meV off.", "The lowest orders that were compared lie within 1 meV per magnetic atom of each other, so in this method the crystal would order only below about 10 K, if at all, unless other pairs of spins couple more strongly.", "The crystal's relaxation moved far from the starting structure.", "The magnetic order is undecided, since the lowest states are too close to rank with confidence. One of them has a net moment of 1.0 μB per formula unit, and the values are for another. Spins are parallel out to 11.33 Å, and opposed in all of the Cu–Cu pairs at 11.55 Å and in all at 12.13 Å. The spins form alternating (001) layers, 11.5 Å apart.", "This is the lowest state found from 13 collinear starts. The list's distances and energies, per Cu, are from rougher runs with fewer k-points, on the structure relaxed from parallel spins. With the full k-points, and relaxed only where that promised a gain, this state lies 0.5 meV per Cu below parallel spins. Relaxing this order promised next to no gain, so its structure is the one to which the parallel start relaxed. The list leaves out further states, from 0.0 up.", "The electrons with a U may settle in several states, and this is the lowest that a search found in this cell."]}}